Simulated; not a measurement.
{"formula": "Sr6Bi2AsP", "space_group": "P2_1/c", "property": "surface energy and band edges", "of": {"face": "(1 0 -1)", "termination": "2 Sr, with Sr at 0.60 Å beneath it as cut"}, "method": {"name": "r²SCAN+rVV10 on a slab, with HSE06 for the band edges that are marked so", "program": "dft", "known_error": "In our tests on ten faces, ionisation energies were on average 0.4 eV off in HSE06 and 0.8 in r²SCAN, and up to 1.1 and 1.7 too low (MgO), and seven faces' affinities 0.3 and 0.4 eV off on average, and up to 0.9 and 1.2; the surface energy is untested."}, "notes": ["The band edges are the crystal's own, and leave out the face's states in the gap.", "The cut breaks 6.3 Sr–Bi (3.37 to 3.72 Å), 2.1 Sr–As (3.04 Å) and 2.1 Sr–P (2.99 Å) bonds per nm², for the two new faces together.", "The slab is bare and stoichiometric. A learned potential (PET-OMat) chose its cut and starting positions, from which r²SCAN+rVV10 relaxed it, with its middle held. A reconstruction may have been missed.", "The remaining notes are on the crystal's structure and ground state.", "Without spin–orbit coupling, the gap in r²SCAN+rVV10 of a compound of Pb, Bi or Po can be far wider than the real one, as it is in PbTe and Bi₂Te₃.", "With spin–orbit coupling a gap in r²SCAN+rVV10 is usually too narrow, so it needn't be nearer the real one than the gap without."], "structure": {"cell": {"a": 7.91, "b": 8.39, "c": 13.8, "beta": 124.96}, "sites": [["Sr", "4e", 0.136, 0.1923, 0.4429], ["Sr", "4e", 0.2541, 0.6968, 0.4422], ["Sr", "4e", 0.3669, 0.0479, 0.2524], ["Bi", "4e", 0.2286, 0.0711, 0.7499], ["As", "2a", 0, 0, 0], ["P", "2d", 0.5, 0, 0.5]], "relaxed_in": "r²SCAN+rVV10", "starting_structure": "a calculated one from the Alexandria database", "slab": {"atoms": 60, "thickness_A": 23.7, "surface_cell": {"a": 8.39, "b": 11.31, "gamma": 90.0}}}, "values": {"surface_energy_J_per_m2": 0.68, "ionisation_energy_eV": 3.16, "electron_affinity_eV": 2.13, "ionisation_energy_hse06_eV": 3.26, "electron_affinity_hse06_eV": 2.12, "gap_at_face_eV": 0.88, "filled_surface_states_above_valence_top_eV": 0.15, "tensile_surface_stress_averaged_over_directions_N_per_m": 0.1, "outer_atoms_move_out_from_slab_middle_A": {"Sr": -0.37}}, "ground_state": {"method": "r²SCAN+rVV10", "program": "dft", "energy_above_hull_meV_per_atom": 4, "magnetic_order": "none"}, "notes_on_the_results": {"notes": ["The values leave out spin–orbit coupling, which takes the crystal's gap from 1.02 to 0.79 eV, and can move both band edges."]}, "run_times": {"this_property": ["The learned potential PET-OMat, first guess at the structure, which DFT may not use (20 atoms): 7 s on 4 vCPUs (Intel Xeon).", "The learned potential PET-OMat, screening and relaxations of candidate slabs, 3 runs (at most 128 atoms): from 66 s (1 face) to 9.6 min (14 faces) on 16 vCPUs (AMD EPYC), summing to 12 min.", "r²SCAN+rVV10 relaxation in a fixed cell, 6 runs (cell with vacuum): from 24 s (20 atoms, 6 k-points, 5 steps) to 84 s (60 atoms, 6 k-points, 4 steps) on 16 vCPUs (AMD EPYC), summing to 5.3 min.", "r²SCAN+rVV10 single point, 15 runs: from 10 s (20 atoms, 3×3×3 k-mesh) to 93 s (60 atoms, 12 k-points, cell with vacuum) on 16 vCPUs (AMD EPYC), summing to 9.7 min.", "r²SCAN+rVV10 single point (20 atoms, 6 k-points, cell with vacuum): 23 s on 4 vCPUs (AMD EPYC).", "r²SCAN+rVV10 single point with band energies, 4 runs: from 8 s (20 atoms, 24 k-points, bands at 1 k-point) to 2.8 min (60 atoms, 12 k-points, bands at 17 k-points, cell with vacuum) on 16 vCPUs (AMD EPYC), summing to 6.9 min.", "r²SCAN+rVV10 single point with band energies (20 atoms, 12 k-points, bands at 1 k-point): 21 s on 4 vCPUs (AMD EPYC).", "HSE06 single point with band energies (20 atoms, 18 k-points, bands at 1 k-point): 26 s on 32 vCPUs (AMD EPYC).", "HSE06 single point, 3 runs (cell with vacuum): from 67 s (20 atoms, 6 k-points) to 3.6 min (40 atoms, 6 k-points) on 16 vCPUs (AMD EPYC), summing to 6.4 min.", "Together these used 11 vCPU-hours.", "These runs were for 4 cuts of its faces together."]}}